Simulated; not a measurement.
{"formula": "Ni3Si", "space_group": "Pm-3m", "property": "relaxed structure and ground state", "method": {"name": "r²SCANh", "program": "dft", "in_general": "The crystal is relaxed with density functional theory in a plane-wave PAW code, using r²SCANh, a hybrid of r²SCAN with a tenth of exact exchange, with spin. DFT starts from a learned potential's guess (PET-MAD or PET-OMat) where that lies near the starting structure, and from the starting structure too where the guess goes far. A few collinear magnetic orders are tried wherever a moment survives, and the relaxation keeps the starting symmetry unless such an order lowers it. All this is at 0 K, for perfectly ordered crystals, without zero-point energy, spin–orbit coupling, a Hubbard U or long-range dispersion forces. Here r²SCAN relaxes each crystal first and searches its magnetic orders. r²SCANh then relaxes it again on a coarser k-mesh, and its energy is corrected to the usual mesh by the change that r²SCAN shows between the two. That leaves an error of about 2 meV per atom in an insulator, and up to 20 in a metal. Where both functionals give a crystal no moments and a gap of over 0.15 eV, and r²SCAN shows that the coarser mesh displaces its structure, that is corrected in the same way.", "caveats": ["Elemental Ni's magnetic order and energy are in doubt, since its d orbitals have several states. In our tests in HSE06, a ferromagnet of lower symmetry lay 0.05 eV per atom below the cubic one that was compared."]}, "notes": ["r²SCANh began from r²SCAN's result, and ran on a coarser k-mesh. Its energy is corrected to the usual mesh by the change that r²SCAN shows between the two, which in a metal leaves it uncertain by 5 to 20 meV per atom.", "Elemental Ni's magnetic order and energy are in doubt, since its d orbitals have several states. In our tests in HSE06, a ferromagnet of lower symmetry lay 0.05 eV per atom below the cubic one that was compared."], "caution": "Some of these results are doubtful; see the notes after them.", "values": {"volume_Å3_per_atom": 10.28, "density_g_per_cm3": 8.25, "formation_energy_eV_per_atom": -0.428, "band_gap_eV": 0.0, "magnetic_order": "ferromagnetic", "net_spin_moment_μB_per_formula_unit": 0.12, "largest_atomic_spin_moment_μB": 0.06}, "structure": {"cell": {"a": 3.451}, "sites": [["Ni", "3c", 0, 0.5, 0.5], ["Si", "1a", 0, 0, 0]], "relaxed_in": "r²SCANh", "starting_structure": "a calculated one from the Materials Project", "before_relaxation": {"space_group": "Pm-3m", "cell": {"a": 3.464}, "sites": [["Ni", "3c", 0, 0.5, 0.5], ["Si", "1a", 0, 0, 0]]}}, "notes_on_the_results": {"notes": ["Relaxed Ni₃Si: space group Pm-3m, 4 atoms in the primitive cell, 10.28 Å³ per atom, 8.25 g/cm³", "Neighbours: Ni has 8 Ni at 2.44 Å and 4 Si at 2.44 Å [cuboctahedron]. Si has 12 Ni at 2.44 Å [cuboctahedron]. The shortest Si–Si distance is 3.45 Å.", "Formation energy: −0.428 eV per atom, from ferromagnetic fcc Ni (space group Fm-3m) and Si (space group Fd-3m).", "Magnetism: ferromagnetic, with a net moment of 0.12 μB per formula unit (μ₀M = 0.034 T). The moments within atomic spheres, whose radii are about 0.4 of each atom's shortest bond and so grow with it, are Ni 0.06 μB. r²SCAN gives smaller moments or none. A start with parallel high spins in r²SCANh ends with a net moment of 0.12 μB per formula unit, on 500 k-points. So faint a moment can come from the mesh, and it was tested on two finer ones. On 864 points it is 0.19 μB, and lowers the energy by 1.11 meV per atom. On 1,372 points it is 0.23 μB, and lowers the energy by 1.21 meV per atom. Opposed spins of that size weren't tried, so they may lie lower.", "A second start, with a U on the open shells, didn't converge in at least one of the states that were compared. So a lower state may have been missed, which can lie 0.2 eV per atom below this one.", "r²SCAN had relaxed the crystal to 10.40 Å³ per atom.", "Band gap (r²SCANh): none, so it is a metal."]}, "run_times": {"this_calculation": ["r²SCAN single point, 9 runs (4 atoms): from 2 s (686 k-points, light settings) to 36 s (5,324 k-points, spin-polarised) on 4 vCPUs, summing to 81 s.", "r²SCAN relaxation, 2 runs (4 atoms): 21 s (5,324 k-points, 4 steps) and 26 s (864 k-points, spin-polarised, 5 steps) on 4 vCPUs (AMD EPYC).", "r²SCANh single point, 2 runs (4 atoms, 500 k-points): 14 s and 24 s (spin-polarised) on 16 vCPUs (AMD EPYC).", "r²SCANh single point, with its SCF unconverged, 2 runs (4 atoms, 500 k-points, spin-polarised): 25 to 53 s each on 16 vCPUs.", "r²SCANh relaxation, 2 runs (4 atoms, 500 k-points, 4 steps): 40 s and 1.9 min (spin-polarised) on 16 vCPUs (AMD EPYC).", "r²SCANh single point, 5 runs (4 atoms): from 89 s (864 k-points) to 7.2 min (1,372 k-points, spin-polarised) on 16 vCPUs (Intel Xeon), summing to 17 min.", "r²SCANh single point, with its SCF unconverged, 2 runs (4 atoms, 1,372 k-points, spin-polarised): 86 s to 3.5 min each on 16 vCPUs (Intel Xeon).", "Together these used 7.1 vCPU-hours."]}}